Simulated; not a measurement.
{"material": "amorphous GeO₂ on 3C-SiC", "family": "amorphous insulators on silicon, germanium and other cubic channels", "design": {"channel": "3C-SiC", "host": "Ge", "guest": null, "share": 0.2, "nitrogen": 0}, "what": "band alignment of amorphous GeO₂ and 3C-SiC(001), as the mean of 10 stacks", "method": "A stack is periodic, with two abrupt interfaces on 3C-SiC(001), and has no native oxide, interlayer, hydrogen or fixed charge. Both of the channel's faces end in Si. The insulator has just enough extra anions to take the electrons of the faces' cut bonds. The insulator was melted and quenched between the faces by the learned potential PET-MAD, with every mass set to 25 u, under restraints that keep the channel whole, its back bonds free of anions, the anions apart and the film unpolarised. Then r²SCAN relaxed it for up to about eight steps at one k-point, with the channel's inner planes held, and lined up the two sides by the potentials at their atoms. The insulator's edges are medians over 6 cells of the glass alone, which PET-MAD quenched and r²SCAN relaxed. They are from PBE0 with 1/ε∞ of exact exchange, in one snapshot of PET-MAD's zero-point and 300 K vibrations. The channel's edges are HSE06's at r²SCAN's lattice, with the valence edge raised as spin–orbit coupling raises r²SCAN's. The code is our DFT code, but for the channel's lattice and spin–orbit shift and the glass's ε∞, which are VASP's. The optical permittivity is from r²SCAN in VASP.", "check_against_measurements": {"summary": "This method failed its check, against internal photoemission from one group on 12 channels and photoemission from seven groups on silicon. Between channels, a change in the insulator's conduction edge over the channel's valence edge was 0.68 eV off (root mean square), where 0.5 was allowed and predicting no change gives 0.70. A change of insulator was 0.69 eV off for electrons, against 0.64, and 0.87 for holes, against 0.92. Without silica, both were about twice as far off as predicting no change. Against internal photoemission, the conduction edges of insulators other than silica lay 0.5 eV too low on silicon, on average, and 0.5 eV too high on germanium. Barriers for holes were 0.7 eV too high on average, and Al₂O₃'s and HfO₂'s on silicon 0.9 to 2.3 eV too high. Nine of the alloy channels weren't compared, SiGe among them. The channel's gap, which the barrier for electrons subtracts, is unchecked, as are the density, the permittivity and the bonds.", "properties": {}}, "caveats": ["The potential feels no long-range field, and it sets where the ions near the interface end up, and so the interface's dipole. Melting eight pairs again in r²SCAN moved their mean barriers by up to 0.7 eV, and the standard errors leave that out.", "A stack has a gap if r²SCAN gives it over 0.3 eV at its one k-point. The others are averaged in, and the mean is unsound if they are the majority.", "By our own rule, a cell is partly crystallised if its cations' strongest Bragg peak is over half a perfect crystal's. Glassy ones have 0.15 to 0.4 of it, and some lie between.", "The hybrid's gaps of these glasses can miss those of real films by about 2 eV either way. Silica's is 9.9 eV against a measured 8.9 (Afanas'ev and Stesmans, 2000)."], "percent_of_stacks_with_a_gap": 80.0, "channel_gap_ev": 2.221, "values": {"electron_barrier_ev": 0.73, "hole_barrier_ev": 3.694, "insulator_gap_ev": 6.645, "density_g_cm3": 3.559, "optical_permittivity": 2.553}, "standard_errors_of_sampling": {"electron_barrier_ev": 0.277, "hole_barrier_ev": 0.294, "insulator_gap_ev": 0.203, "density_g_cm3": 0.016, "optical_permittivity": 0.013}, "standard_deviation_between_stacks_ev": 0.836, "with_the_glass_edges_from": {"r2scan": {"electron_barrier_ev": -0.339, "hole_barrier_ev": 1.594}, "hse06": {"electron_barrier_ev": 0.024, "hole_barrier_ev": 2.437}, "dielectric_dependent_pbe0_at_rest": {"electron_barrier_ev": 0.911, "hole_barrier_ev": 3.803}}, "partly_crystallised_but_counted_with_the_rest": {"stacks": "0 of 10", "cells_of_the_glass": "0 of 6"}, "definitions": "The barrier for holes is the channel's valence edge less the insulator's, and that for electrons is the insulator's conduction edge less the channel's. By our own rule, the glass's valence edge passes over one filled level for every 20 anions, which in oxides usually puts it 0.2 to 0.7 eV under the highest, and with nitrogen can put it further. Its conduction edge passes over up to as many empty levels that are spread over fewer than ten atoms.", "run_times": ["r²SCAN and HSE06 on the channel's crystal in our DFT code (8 atoms): 9 s on 16 vCPUs (AMD EPYC).", "melt, quench and vibrations of the glass with PET-MAD, 6 runs (114 atoms): 2,234 to 2,953 s each on 4 vCPUs (AMD EPYC).", "r²SCAN relaxation of the glass in our DFT code, 6 runs (114 atoms): 148 to 634 s each on 16 vCPUs (AMD EPYC, Intel Xeon).", "levels of the glass in our DFT code, once with HSE06 and twice with dielectric-dependent PBE0, 6 runs (114 atoms): 408 to 4,064 s each on 16 vCPUs (AMD EPYC, Intel Xeon).", "melt and quench of the insulator on the channel with PET-MAD, 10 runs (240 atoms): 772 to 3,277 s each on 16 vCPUs (AMD EPYC, Intel Xeon).", "r²SCAN relaxation of the stack in our DFT code, 10 runs (240 atoms): 94 to 391 s each on 16 vCPUs (AMD EPYC, Intel Xeon)."]}